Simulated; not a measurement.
{"formula": "HfMnRhPt", "space_group": "I-4m2", "property": "relaxed structure and formation energy", "method": {"name": "r²SCAN", "program": "dft", "known_error": "On magnetic metals in our tests, it missed measured formation enthalpies by 0.08 eV per atom and volumes by 2% on average. Its competing phases and elements may have used any of our builds. Put on one zero, their energies agreed within 0.13 meV per atom in nine of ten, but about one magnetic run in fifty ended in another state."}, "notes": ["A learned potential took the relaxation's first steps, and DFT finished it. No distortion of lower symmetry was looked for, except any that an order of spins or orbitals brings, so the crystal may be unstable against one.", "The values with spin–orbit coupling rest on a further run, with no atom moved and the spins started along c. All the others leave it out.", "The hull is built from a list of measured and predicted phases of these elements, in the same method. Most of those were relaxed by a learned potential and then loosely by DFT, which in a few left the potential's cell as it was.", "In our tests the cohesive energies of 22 transition metals missed by 0.4 eV per atom on average, and a compound carries its elements' errors in proportion.", "The states at the Fermi level are averaged over about 0.1 eV.", "Our list of phases has no other structure of this formula, so none was compared.", "r²SCAN can give a metal moments that are too large, or that the real one lacks, and can choose the wrong order."], "caution": "Some of these results are doubtful; see the notes after them.", "values": {"formation_energy_eV_per_atom": -0.857, "energy_above_hull_meV_per_atom": 52, "cohesive_energy_eV_per_atom": 6.03, "band_gap_eV": 0.0, "states_at_fermi_level_per_eV_per_atom": 0.44, "unenhanced_sommerfeld_coefficient_mJ_per_K2_per_mol_of_atoms": 1.04, "density_g_per_cm3": 13.64, "volume_Å3_per_atom": 16.18, "magnetic_order": "ferromagnetic", "kind_of_order_is_decided_in_this_method": true, "net_moment_μB_per_formula_unit": 4.76, "formation_energy_with_spin_orbit_eV_per_atom": -0.852, "band_gap_with_spin_orbit_eV": 0.0, "states_at_fermi_level_with_spin_orbit_per_eV_per_atom": 0.44, "dimensions_of_bonding": 3, "is_polar": false, "nearest_neighbours_Å": {"Hf–Pt": 2.76, "Hf–Rh": 2.76, "Mn–Rh": 2.76}, "neighbours": {"Hf": "4 Rh at 2.76 Å, 4 Pt at 2.76 Å and 6 Mn (2 at 3.02 and 4 at 3.28 Å)", "Mn": "4 Rh at 2.76 Å, 4 Pt at 2.76 Å and 6 Hf (2 at 3.02 and 4 at 3.28 Å)", "Rh": "4 Hf at 2.76 Å, 4 Mn at 2.76 Å and 2 Pt at 3.02 Å", "Pt": "4 Hf at 2.76 Å, 4 Mn at 2.76 Å and 2 Rh at 3.02 Å"}, "lowest_mixture_of_other_formulas": [{"formula": "HfMnRh2", "space_group": "Fm-3m", "share_of_atoms": 0.5, "formation_energy_eV_per_atom": -0.827, "structure_is_from": "the Materials Project"}, {"formula": "HfPt", "space_group": "Cmcm", "share_of_atoms": 0.25, "formation_energy_eV_per_atom": -1.221, "structure_is_from": "the Materials Project"}, {"formula": "MnPt", "space_group": "P4/mmm", "share_of_atoms": 0.25, "formation_energy_eV_per_atom": -0.76, "structure_is_from": "the Materials Project"}], "energy_above_that_mixture_meV_per_atom": 52}, "structure": {"cell": {"a": 4.633, "c": 6.03}, "sites": [["Hf", "2a", 0, 0, 0], ["Mn", "2b", 0, 0, 0.5], ["Rh", "2c", 0, 0.5, 0.25], ["Pt", "2d", 0, 0.5, 0.75]], "relaxed_in": "r²SCAN", "before_relaxation": {"source": "a calculated one from the Alexandria database", "space_group": "F-43m", "cell": {"a": 6.394}, "sites": [["Hf", "4a", 0, 0, 0], ["Mn", "4b", 0.5, 0.5, 0.5], ["Rh", "4c", 0.25, 0.25, 0.25], ["Pt", "4d", 0.75, 0.75, 0.75]]}}, "notes_on_the_results": {"notes": ["In a separate calculation of its elastic constants at 0 K, a strain lowered the structure's energy, so it came out mechanically unstable. These values are for it undistorted.", "The crystal's relaxation began in space group F-43m with 4 atoms in the primitive cell, and didn't keep that symmetry.", "The formation energy is relative to hcp Hf, antiferromagnetic δ-Mn (lower in r²SCAN than its usual form), fcc Rh and fcc Pt."]}, "run_times": {"relaxation_and_ground_state": ["The learned potential PET-OMat, first guess at the structure, which DFT may not use (4 atoms): 6 s on 4 vCPUs (Intel Xeon).", "r²SCAN single point, 11 runs (spin-polarised): from 7 s (4 atoms, 5×5×5 k-mesh) to 66 s (4 atoms, 15×15×15 k-mesh) on 4 vCPUs (Intel Xeon), summing to 5.2 min.", "r²SCAN relaxation (4 atoms, 9×9×9 k-mesh, spin-polarised, 4 steps): 21 s on 4 vCPUs (Intel Xeon).", "r²SCAN relaxation, 4 runs (spin-polarised): from 12 s (4 atoms, 15×15×15 k-mesh, 4 steps) to 41 s (16 atoms, 128 k-points, 4 steps) on 16 vCPUs, summing to 91 s.", "r²SCAN single point with band energies (4 atoms, 15×15×15 k-mesh, bands at 307 k-points, spin-polarised): 28 s on 16 vCPUs (Intel Xeon).", "r²SCAN single point with density of states (4 atoms, 13×13×13 k-mesh, spin-polarised): 45 s on 4 vCPUs (Intel Xeon).", "r²SCAN+SOC single point with density of states (4 atoms, 13×13×13 k-mesh): 22 s on 16 vCPUs (AMD EPYC).", "Together these used 63 vCPU-minutes."]}}